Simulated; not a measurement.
{"formula": "Pb2AuUS5", "space_group": "Cmc2_1", "property": "electric field gradients and quadrupole couplings", "method": {"name": "r²SCAN+rVV10", "program": "dft", "known_error": "These runs use the DFT code's usual PAW data, as the ground state did."}, "notes": ["The gradients are for atoms at rest. Vzz is the tensor's principal value of largest size. A coupling is the size of eQVzz/h, for the isotope's tabulated quadrupole moment Q (Stone, IAEA, INDC(NDS)-0833, 2021). A site's number counts its element's sites in the structure's order.", "Spin–orbit coupling is left out, which can move the gradients at and beside Pb, Au and U. In our tests it moved some heavy elements' by next to nothing, and Bi's in Bi₂Se₃ by over half.", "We haven't compared a gradient at Pb1 and Pb2 with measurement, so the known error doesn't cover it.", "The gradients are those of the magnetic state, whose order, uneven filling of the orbitals or slight distortion can give a site a gradient or an asymmetry that the structure's symmetry forbids. Where it makes a site's atoms differ, the largest is given. An NQR line leaves out the hyperfine field of that order, which would split it.", "The remaining notes are on the crystal's structure and ground state.", "A partly filled 5f shell has several states in r²SCAN, and a calculation can end in one that is up to 0.1 eV per atom above the lowest, with another gap and another ranking of the magnetic orders.", "The ground state's moments on uranium are the spins alone, without the orbital moments that spin–orbit coupling brings. The real moments on uranium, and their order, may be quite different, or they may vanish.", "r²SCAN puts the filled 5f levels of uranium too high and the empty ones too low, so the real gap may be much wider than r²SCAN's.", "The ground state's band edges weren't searched for again with spin–orbit coupling, so its gap with that may be too wide. The ground state's two gaps alone don't show whether spin–orbit coupling has inverted the bands.", "With spin–orbit coupling a gap in r²SCAN+rVV10 is usually too narrow, unless the bands are inverted, so it needn't be nearer the real one than the gap without.", "r²SCAN+rVV10 can choose the wrong magnetic order, or give one to a crystal that really has none."], "caution": "Some of these results are doubtful; see the notes after them.", "values": {"sites": {"Pb1": {"Vzz_1e21_V_per_m2": 16.2, "asymmetry": 0.03}, "Pb2": {"Vzz_1e21_V_per_m2": 30.9, "asymmetry": 0.16}, "Au": {"Vzz_1e21_V_per_m2": -21.9, "asymmetry": 0.77, "Vzz_axis": "towards a neighbouring S", "isotope": "197Au", "quadrupole_coupling_size_MHz": 290, "highest_NQR_line_MHz": 159}, "U": {"Vzz_1e21_V_per_m2": null}, "S1": {"Vzz_1e21_V_per_m2": -5.34, "asymmetry": 0.2, "isotope": "33S", "quadrupole_coupling_size_MHz": 8.96, "highest_NQR_line_MHz": 4.51}, "S2": {"Vzz_1e21_V_per_m2": 1.82, "asymmetry": 0.58, "isotope": "33S", "quadrupole_coupling_size_MHz": 3.05, "highest_NQR_line_MHz": 1.61}, "S3": {"Vzz_1e21_V_per_m2": 6.52, "asymmetry": 0.03, "isotope": "33S", "quadrupole_coupling_size_MHz": 10.9, "highest_NQR_line_MHz": 5.47}, "S4": {"Vzz_1e21_V_per_m2": -4.28, "asymmetry": 0.14, "isotope": "33S", "quadrupole_coupling_size_MHz": 7.18, "highest_NQR_line_MHz": 3.6}, "S5": {"Vzz_1e21_V_per_m2": 2.17, "asymmetry": 0.95, "isotope": "33S", "quadrupole_coupling_size_MHz": 3.65, "highest_NQR_line_MHz": 2.08}}}, "structure": {"cell": {"a": 4.027, "b": 17.318, "c": 12.475}, "sites": [["Pb", "4a", 0, 0.0977, 0], ["Pb", "4a", 0, 0.1093, 0.3556], ["Au", "4a", 0, 0.4311, 0.2186], ["U", "4a", 0, 0.2114, 0.6347], ["S", "4a", 0, 0.0641, 0.5992], ["S", "4a", 0, 0.2742, 0.9951], ["S", "4a", 0, 0.2897, 0.2724], ["S", "4a", 0, 0.3628, 0.6546], ["S", "4a", 0, 0.501, 0.3852]], "relaxed_in": "r²SCAN+rVV10", "starting_structure": "a calculated one from the Alexandria database"}, "ground_state": {"method": "r²SCAN+rVV10", "program": "dft", "energy_above_hull_meV_per_atom": 53, "magnetic_order": "antiferromagnetic"}, "notes_on_the_results": {"notes": ["In 10²¹ V/m², Vzz comes out as +25.7 (asymmetry 0.03) at U. That isn't given as a value, since the f shell may be partly filled, and this calculation can't be relied on for which of its orbitals are filled.", "The gradient at Au is less sure than the known error says. Those of linear gold(I) were 11 to 38% too small, and those of square-planar gold(III) up to 1.9 mm/s off, most of all where the measured one is near zero.", "Where the asymmetry is near 1, Vzz's sign and axis say little."]}, "run_times": {"this_property": ["r²SCAN+rVV10 single point with electric field gradients (36 atoms, 72 k-points, spin-polarised): 4.0 min on 16 vCPUs (Intel Xeon)."]}}